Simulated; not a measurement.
{"formula": "Hf6Al2N", "space_group": "Fm-3m", "property": "orbital make-up of the electronic states", "method": {"name": "r²SCAN, with Löwdin's projections of the states", "program": "our DFT code", "known_error": "In our tests on 61 crystals, our DFT code and VASP agreed within 0.05 eV on a centre and 1 point on a share nine times in ten, but another choice of orbitals often changes a share by 10 to 60% of itself, and typically moves a centre by 0.1 eV, or by 0.3 for an early metal's d and 0.7 for a metal's p."}, "notes": ["Our DFT code projects the states on free atoms' orbitals, made orthogonal by Löwdin's method, and our own script averages over energy, so counts and shares are approximate.", "A shell's centre is the mean energy of the middle 80% of its filled states, over all its element's atoms, and its marks are the means around their 10% and 90% points. Its count includes its share of the bonds, so a formally empty shell has one too.", "What a shell has below the lowest energy that is counted, as in the 2s bands of N, O and F, is left out, so its count can be short.", "Energies are from the Fermi level, and states are counted down to −12 eV. A shell may have gaps between its marks, so its centre is a mean and needn't be a level. Weight in a distant band can pull a mark far out, and the centre too.", "Densities of states are of both spins, and are converged to about 5%, except beside narrow peaks and in dips. Those at the Fermi level are averaged over about 0.1 eV, so beside a steep edge they take in its tail.", "The rest of the states lies in shells that aren't named, such as most elements' outer s, or in no orbital, as between the atoms. Most metals' empty p shells aren't projected on, so their neighbours' counts and shares take in part of that weight.", "These states are calculated without spin–orbit coupling, which would split Hf 5d."], "structure": {"cell": {"a": 8.74}, "sites": [["Hf", "24e", 0.2551, 0, 0], ["Al", "8c", 0.25, 0.25, 0.25], ["N", "4a", 0, 0, 0]], "relaxed_in": "r²SCAN", "starting_structure": "a calculated one from the Alexandria database"}, "values": {"filled_shells": {"Hf 5d": {"electrons_per_atom": 3.0, "centre_eV": -1.84, "lower_mark_eV": -5.3, "upper_mark_eV": -0.2}, "Al 3p": {"electrons_per_atom": 2.4, "centre_eV": -2.43, "lower_mark_eV": -4.8, "upper_mark_eV": -0.9}, "N 2p": {"electrons_per_atom": 4.1, "centre_eV": -5.11, "lower_mark_eV": -6.2, "upper_mark_eV": -2.1}}, "states_at_the_fermi_level_per_eV_per_atom": 0.9, "mean_states_per_eV_per_atom_in_ranges_from_the_fermi_level": {"−1.5 to 0 eV": 0.68, "−0.3 to 0 eV": 1.32, "0 to 0.3 eV": 0.39, "0 to 1.5 eV": 0.67}, "shares_at_the_fermi_level_percent": {"Hf 5d": 87, "Al 3p": 5, "N 2p": 2, "the rest": 6}, "states_at_the_fermi_level_per_eV_per_atom_of_its_element": {"Hf 5d": 1.18, "Al 3p": 0.19, "N 2p": 0.18}}, "ground_state": {"method": "r²SCAN", "program": "our DFT code", "energy_above_hull_meV_per_atom": 108, "magnetic_order": "none"}, "notes_on_the_results": {"notes": ["Within 1.5 eV of the Fermi level the density of states, per eV and atom and averaged over about 0.1 eV, is highest (1.39) at −0.25 eV. It stays above half of that from −0.42 to +0.08 eV. Within 1.5 eV of the Fermi level it is lowest (0.076) at +0.30 eV."]}, "run_times": {"this_property": ["Our DFT code, r²SCAN single point with density of states (9 atoms, 7×7×7 k-mesh, 13×13×13 k-mesh for the density of states): 32 s on 4 vCPUs (AMD EPYC)."]}}